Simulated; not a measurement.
{"formula": "BaCaGa2", "space_group": "Cmcm", "property": "relaxed structure and formation energy", "method": {"name": "r²SCAN", "program": "dft", "known_error": "On layered and molecular crystals in our tests, it missed measured formation enthalpies by 0.09 eV per atom on average, and without dispersion forces made volumes 4% too large. Its competing phases and elements may have used any of our builds. Put on one zero, their energies agreed within 0.13 meV per atom in nine of ten, but about one magnetic run in fifty ended in another state."}, "notes": ["A learned potential took the relaxation's first steps, and DFT finished it. No distortion of lower symmetry was looked for, except any that an order of spins or orbitals brings, so the crystal may be unstable against one.", "The hull is built from a list of measured and predicted phases of these elements, in the same method. Most of those were relaxed by a learned potential and then loosely by DFT, which in a few left the potential's cell as it was.", "The formation energy is relative to bcc Ba, fcc Ca and α-Ga.", "Our list of phases has no other structure of this formula, so none was compared."], "caution": "Some of these results are doubtful; see the notes after them.", "values": {"formation_energy_eV_per_atom": -0.481, "energy_above_hull_meV_per_atom": 31, "cohesive_energy_eV_per_atom": 2.93, "band_gap_eV": 0.0, "states_at_fermi_level_per_eV_per_atom": 0.28, "unenhanced_sommerfeld_coefficient_mJ_per_K2_per_mol_of_atoms": 0.65, "density_g_per_cm3": 3.79, "volume_Å3_per_atom": 34.68, "magnetic_order": "none", "dimensions_of_bonding": 2, "is_polar": false, "nearest_neighbours_Å": {"Ga–Ga": 2.5, "Ca–Ga": 3.14, "Ba–Ga": 3.53}, "neighbours": {"Ba": "6 Ga (4 at 3.53 and 2 at 3.57 Å), 2 Ba at 4.35 Å and 5 Ca (4 at 4.37 and 1 at 4.46 Å)", "Ca": "6 Ga (2 at 3.14 and 4 at 3.19 Å), 2 Ca at 4.35 Å and 5 Ba (4 at 4.37 and 1 at 4.46 Å)", "Ga": "3 Ga (1 at 2.50 and 2 at 2.51 Å), 3 Ca (1 at 3.14 and 2 at 3.19 Å) and 3 Ba (2 at 3.53 and 1 at 3.57 Å)"}, "lowest_mixture_of_other_formulas": [{"formula": "Ca8Ga7", "space_group": "P2_13", "share_of_atoms": 0.469, "formation_energy_eV_per_atom": -0.519, "structure_is_by_analogy": true}, {"formula": "Ba5Ga6", "space_group": "P6_3/mcm", "share_of_atoms": 0.423, "formation_energy_eV_per_atom": -0.515, "structure_is_from": "the Materials Project"}, {"formula": "Ba8Ga7", "space_group": "P2_13", "share_of_atoms": 0.108, "formation_energy_eV_per_atom": -0.468, "structure_is_from": "the Materials Project"}], "energy_above_that_mixture_meV_per_atom": 31}, "structure": {"cell": {"a": 4.35, "b": 17.031, "c": 7.489}, "sites": [["Ba", "4c", 0, 0.1018, 0.25], ["Ca", "4c", 0, 0.3636, 0.25], ["Ga", "8f", 0, 0.252, 0.5832]], "relaxed_in": "r²SCAN", "before_relaxation": {"source": "a calculated one from the Alexandria database", "space_group": "Cmcm", "cell": {"a": 4.385, "b": 16.898, "c": 7.519}, "sites": [["Ba", "4c", 0, 0.099, 0.25], ["Ca", "4c", 0, 0.3668, 0.25], ["Ga", "8f", 0, 0.252, 0.583]]}}, "notes_on_the_results": {"notes": ["The states at the Fermi level are averaged over about 0.1 eV. Its bands overlap so little that this average may be what gives it most of them, so they and the Sommerfeld coefficient are only rough.", "The strongest bonds, judged by their lengths, form layers, and the shortest contact between those is Ba–Ca at 4.60 Å.", "No moments survive from a start with parallel spins.", "It has no gap, as the valence and conduction bands overlap, by at least 0.17 eV."]}, "run_times": {"relaxation_and_ground_state": ["The learned potential PET-MAD, first guess at the structure, which DFT may not use (8 atoms): 9 s on 4 vCPUs (Intel Xeon).", "r²SCAN single point, 3 runs (8 atoms): from 16 s (144 k-points, light settings) to 53 s (144 k-points, spin-polarised, light settings) on 4 vCPUs (Intel Xeon), summing to 93 s.", "r²SCAN relaxation, 2 runs (8 atoms): 6 s (160 k-points, 7 steps) and 18 s (360 k-points, 5 steps) on 16 vCPUs.", "r²SCAN single point with band energies, 2 runs (8 atoms, 162 k-points): 8 s (bands at 470 k-points) and 13 s (bands at 152 k-points) on 16 vCPUs.", "r²SCAN single point with band energies, 2 runs (8 atoms, 162 k-points): 15 s (bands at 15 k-points) and 20 s (bands at 45 k-points) on 4 vCPUs (Intel Xeon).", "Together these used 21 vCPU-minutes."]}}